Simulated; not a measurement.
{"formula": "Sr2AgHfS5", "space_group": "Cmc2_1", "property": "plasma frequency and Fermi velocity", "method": {"name": "r²SCAN", "program": "The DFT code and BoltzTraP2 26.3.1", "known_error": "In our tests on 28 metals, its plasma frequencies missed the measured ones by 13% in the median and were mostly too high, most of all in the magnets Fe and FeSn, at 1.7 and 2.6 times the measured."}, "notes": ["BoltzTraP2 interpolated the bands from 273 irreducible k-points. The sums over the Fermi surface are at 300 K, without spin–orbit coupling. The plasma frequency is Drude's, unscreened. All electrons are taken to have one mean free path λ, which isn't calculated. Correlations that make electrons heavier are left out."], "structure": {"cell": {"a": 3.843, "b": 17.55, "c": 12.339}, "sites": [["Ag", "4a", 0, 0.0357, 0], ["Sr", "4a", 0, 0.3719, 0.141], ["Sr", "4a", 0, 0.3873, 0.7619], ["Hf", "4a", 0, 0.2875, 0.439], ["S", "4a", 0, 0.0038, 0.6842], ["S", "4a", 0, 0.1462, 0.4467], ["S", "4a", 0, 0.2003, 0.0789], ["S", "4a", 0, 0.2152, 0.7982], ["S", "4a", 0, 0.4337, 0.3935]], "relaxed_in": "r²SCAN", "starting_structure": "a calculated one from the Alexandria database"}, "values": {"plasma_frequency_eV": 1.43, "rms_fermi_velocity_1e5_m_per_s": 2.38, "resistivity_times_mean_free_path_1e-16_ohm_m2": 61.6, "lowest_plasma_frequency_eV": 0.31, "highest_plasma_frequency_eV": 2.03, "resistivity_times_mean_free_path_along_best_axis_1e-16_ohm_m2": 32.3, "resistivity_times_mean_free_path_along_worst_axis_1e-16_ohm_m2": 797}, "ground_state": {"method": "r²SCAN", "program": "dft", "energy_above_hull_meV_per_atom": 87, "magnetic_order": "none"}, "notes_on_the_results": {"notes": ["The plasma frequency is 2.03 eV along a, 1.37 along c and 0.31 along b, with a root mean square of 1.43. On their own k-mesh, these sums have 0.32 states per eV and atom at the Fermi level.", "The resistivity times λ is 32.3 × 10⁻¹⁶ Ω m² along a, 60.7 along c and 797 along b, with a harmonic mean of 61.6."]}, "run_times": {"this_property": ["r²SCAN single point with band energies, 5 runs (18 atoms, 120 k-points): from 19 s (bands at 48 k-points) to 65 s (bands at 273 k-points) on 16 vCPUs (AMD EPYC), summing to 3.8 min.", "BoltzTraP2, band interpolation and Boltzmann transport, 3 runs (18 atoms, 5 bands): from 2 s (48 irreducible k-points) to 2 s (273 irreducible k-points) on 4 vCPUs (Intel Xeon), summing to 6 s.", "Together these used 61 vCPU-minutes."]}}